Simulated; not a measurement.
{"formula": "La2Pt4AuAl3", "space_group": "P-4m2", "property": "relaxed structure and formation energy", "method": {"name": "r²SCAN", "program": "our DFT code", "known_error": "On alloys and other crystals with few anions or none in our tests, it missed measured formation enthalpies by 0.05 eV per atom and volumes by 1.5% on average. Its competing phases and elements may have used any of our builds. Put on one zero, their energies agreed within 0.13 meV per atom in nine of ten, but about one magnetic run in fifty ended in another state."}, "notes": ["A learned potential took the relaxation's first steps, and DFT finished it. No distortion of lower symmetry was looked for, except any that an order of spins or orbitals brings, so the crystal may be unstable against one.", "The values with spin–orbit coupling rest on a further run, with no atom moved. All the others leave it out. In our tests on six compounds, our DFT code and VASP differed by 0.01 eV per atom on average in the coupling's effect on the formation energy.", "The hull is built from a list of measured and predicted phases of these elements, in the same method. Most of those were relaxed by a learned potential and then loosely by DFT, which in a few left the potential's cell as it was.", "In our tests the cohesive energies of 22 transition metals missed by 0.4 eV per atom on average, and a compound carries its elements' errors in proportion.", "The states at the Fermi level are averaged over about 0.1 eV.", "A label such as Pt1 counts that element's sites, in the structure's order.", "The formation energy is relative to double hcp La, fcc Pt, fcc Au and fcc Al.", "Our list of phases has no other structure of this formula, so none was compared."], "values": {"formation_energy_eV_per_atom": -1.083, "energy_above_hull_meV_per_atom": 66, "cohesive_energy_eV_per_atom": 5.56, "band_gap_eV": 0.0, "states_at_fermi_level_per_eV_per_atom": 0.41, "unenhanced_sommerfeld_coefficient_mJ_per_K2_per_mol_of_atoms": 0.97, "density_g_per_cm3": 11.25, "volume_Å3_per_atom": 19.72, "magnetic_order": "none", "formation_energy_with_spin_orbit_eV_per_atom": -1.069, "band_gap_with_spin_orbit_eV": 0.0, "states_at_fermi_level_with_spin_orbit_per_eV_per_atom": 0.42, "dimensions_of_bonding": 3, "is_polar": false, "nearest_neighbours_Å": {"Pt–Al": 2.48, "Pt–Au": 2.76, "La–Pt": 3.11}, "neighbours": {"La": "8 Pt (4 at 3.11 and 4 at 3.57 Å), 6 Al (4 at 3.32 and 2 at 3.47 Å) and 2 Au at 3.47 Å", "Pt1 and Pt2": "4 Al at 2.50 Å, 4 Pt at 2.95 Å and 4 La at 3.57 Å [distorted cuboctahedron]", "Pt3": "3 Al (1 at 2.48 and 2 at 2.76 Å), 2 Au at 2.76 Å and 4 La at 3.11 Å", "Au": "4 Pt at 2.76 Å, 4 Al at 2.95 Å and 4 La at 3.47 Å [distorted cuboctahedron]", "Al1": "4 Pt at 2.76 Å, 4 Au at 2.95 Å and 4 La at 3.47 Å [cuboctahedron]", "Al2": "5 Pt (1 at 2.48 and 4 at 2.50 Å) and 4 La at 3.32 Å"}, "lowest_mixture_of_other_formulas": [{"formula": "LaPt3Al2", "space_group": "P6/mmm", "share_of_atoms": 0.6, "formation_energy_eV_per_atom": -1.191, "structure_is_from": "the Materials Project"}, {"formula": "LaPt2Al2", "space_group": "I4/mmm", "share_of_atoms": 0.25, "formation_energy_eV_per_atom": -1.206, "structure_is_from": "Alexandria"}, {"formula": "LaAu2", "space_group": "Imma", "share_of_atoms": 0.15, "formation_energy_eV_per_atom": -0.883, "structure_is_from": "the Materials Project"}], "energy_above_that_mixture_meV_per_atom": 66}, "structure": {"cell": {"a": 4.172, "c": 11.329}, "sites": [["La", "2g", 0, 0.5, 0.2554], ["Pt", "1a", 0, 0, 0], ["Pt", "1b", 0.5, 0.5, 0], ["Pt", "2g", 0, 0.5, 0.6591], ["Au", "1c", 0.5, 0.5, 0.5], ["Al", "1d", 0, 0, 0.5], ["Al", "2g", 0, 0.5, 0.8784]], "relaxed_in": "r²SCAN", "before_relaxation": {"source": "a calculated one from the Alexandria database", "space_group": "P-4m2", "cell": {"a": 4.317, "c": 10.832}, "sites": [["La", "2g", 0, 0.5, 0.2517], ["Pt", "1a", 0, 0, 0], ["Pt", "1b", 0.5, 0.5, 0], ["Pt", "2g", 0, 0.5, 0.6559], ["Au", "1c", 0.5, 0.5, 0.5], ["Al", "1d", 0, 0, 0.5], ["Al", "2g", 0, 0.5, 0.8825]]}}, "notes_on_the_results": {"notes": ["No lower state came from starting with parallel or opposed spins."]}, "run_times": {"relaxation_and_ground_state": ["The learned potential PET-MAD, first guess at the structure, which DFT may not use (10 atoms): 16 s on 4 vCPUs (AMD EPYC).", "Our DFT code, r²SCAN single point, 9 runs (10 atoms): from 13 s (196 k-points, light settings) to 33 s (50 k-points, spin-polarised) on 4 vCPUs (AMD EPYC), summing to 3.2 min.", "Our DFT code, r²SCAN single point, 3 runs (20 atoms, spin-polarised, light settings): from 18 s (98 k-points) to 29 s (128 k-points) on 16 vCPUs (AMD EPYC), summing to 76 s.", "Our DFT code, r²SCAN relaxation (10 atoms, 196 k-points, 6 steps): 40 s on 4 vCPUs (AMD EPYC).", "Our DFT code, r²SCAN single point with band energies (10 atoms, 256 k-points, bands at 121 k-points): 14 s on 16 vCPUs (AMD EPYC).", "Our DFT code, r²SCAN single point with density of states (10 atoms, 147 k-points, 1,176-point k-mesh for the density of states): 11 s on 16 vCPUs (AMD EPYC).", "Our DFT code, r²SCAN+SOC single point with density of states (10 atoms, 147 k-points, 1,176-point k-mesh for the density of states): 36 s on 16 vCPUs (AMD EPYC).", "Together these used 53 vCPU-minutes."]}}